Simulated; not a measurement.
{"formula": "Ti6C2N", "space_group": "P4_2/mnm", "property": "electric field gradients and quadrupole couplings", "method": {"name": "r²SCAN", "program": "dft", "known_error": "In our tests on 74 crystals, 83 quadrupole couplings of various elements lay typically 10% from the measured ones, and within 25% four times in five, though small ones can be far off."}, "notes": ["The gradients are for atoms at rest. Vzz is the tensor's principal value of largest size. A coupling is the size of eQVzz/h, for the isotope's tabulated quadrupole moment Q (Stone, IAEA, INDC(NDS)-0833, 2021). A site's number counts its element's sites in the structure's order."], "caution": "Some of these results are doubtful; see the notes after them.", "values": {"sites": {"Ti1": {"Vzz_1e21_V_per_m2": 6.04, "asymmetry": 0.63, "isotope": "49Ti", "quadrupole_coupling_size_MHz": 36.1, "highest_NQR_line_MHz": 7.4}, "Ti2": {"Vzz_1e21_V_per_m2": 7.16, "asymmetry": 0.91, "isotope": "49Ti", "quadrupole_coupling_size_MHz": 42.8, "highest_NQR_line_MHz": 8.35}, "C": {"Vzz_1e21_V_per_m2": 0.56, "asymmetry": 0.1}, "N": {"Vzz_1e21_V_per_m2": -0.47, "asymmetry": 0.84, "Vzz_axis": "along c", "isotope": "14N", "quadrupole_coupling_size_MHz": 0.234, "highest_NQR_line_MHz": 0.225}}}, "structure": {"cell": {"a": 4.986, "c": 9.289}, "sites": [["Ti", "4f", 0.297, 0.297, 0], ["Ti", "8j", 0.2985, 0.2985, 0.3361], ["C", "4e", 0, 0, 0.3322], ["N", "2a", 0, 0, 0]], "relaxed_in": "r²SCAN", "starting_structure": "a calculated one from the Alexandria database"}, "ground_state": {"method": "r²SCAN", "program": "dft", "energy_above_hull_meV_per_atom": 4, "magnetic_order": "none"}, "notes_on_the_results": {"notes": ["By Löwdin's projections, N's p orbital along the axis of Vzz holds 1.43 electrons, and the two across it 1.43 each on average. These counts move charge from anions to cations, so they compare only between sites with like neighbours, and to about 0.03 electron. In our tests an imbalance of under 0.2 electron followed the gradient poorly.", "At Ti1, Ti2 and C, a coarser mesh of k-points may change the gradient by up to a quarter, or by 0.04 × 10²¹ V/m² where it is small.", "Where the asymmetry is near 1, Vzz's sign and axis say little."]}, "run_times": {"this_property": ["r²SCAN single point with electric field gradients (18 atoms, 810 k-points): 12 s on 16 vCPUs (AMD EPYC).", "r²SCAN single point with electric field gradients (18 atoms, 384 k-points): 23 s on 4 vCPUs (AMD EPYC).", "r²SCAN single point (18 atoms, 384 k-points): 37 s on 4 vCPUs (AMD EPYC).", "Together these used 7.2 vCPU-minutes."]}}